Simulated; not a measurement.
{"film": "amorphous InGaZnO₄ of low density (4.75 g/cm³)", "defect": "an oxygen vacancy", "method": "Plane-wave PAW DFT in VASP 6.6.1, with the potentials In_d, Ga_d_GW, Zn, O and H, at 450 eV, in a periodic amorphous cell of about 72 metal atoms, made self-consistent at the one k-point (¼, ¼, ¼). Each run begins with a rough one in PBEsol, which in a charged cell gives a BRMIX warning, as it starts from neutral atoms. Every run is a single point at a structure that r²SCAN relaxed in our DFT code, in a cell that a learned potential had quenched. A defect's structure is a minimum from a search about one site. It needn't be the lowest there, nor its charge the stable one. The cell has one defect for about 100 O, and a uniform background cancels any charge. Its O are matched to the perfect film's by the least movement, which also names any vacant site, and a distance from the defect is from the nearest of that site and its H. r²SCAN and LAK are meta-GGAs, and HSE06 is a screened hybrid. A quadrupole coupling, as NMR sees it, is C_Q = eQV_zz/h, where V_zz is the largest principal value in size of the electric field gradient at the nucleus, with the atoms at rest and no spin. η is that tensor's asymmetry, from 0 to 1, and near 1 the sign of C_Q means little. Q is 2.85783 for ²H, −25.58 for ¹⁷O, 772 for ¹¹⁵In, 107 for ⁷¹Ga and 122 for ⁶⁷Zn, in mb (Pyykkö, Mol. Phys. 116, 1328, 2018), the last good to 8%. The cores are frozen, so their polarisation is left out. The atoms described are any H, any hydroxyl's O, the nearest metal to any H on metal and, where electrons are trapped, the nearby metal or pair of metals whose spheres gain most s electrons in r²SCAN. Beside an H, those must also match the metals that hold the electrons in our DFT code. If that leaves no O or no metal, the most changed one is added, which is that within 4 Å whose 1s level the defect moves most, up or down. In, Ga and Zn count as bonded to O within 2.65, 2.35 and 2.5 Å, and to H within 2.45, 2.2 and 2.25, and H to O within 1.3.", "film's_making": "The film is modelled by 8 cubic, periodic and stoichiometric cells of 168 atoms, with no surface and no hydrogen of their own. A learned potential cooled each from a melt, at 10 K/ps from 1,900 to 700 K, in a swollen box that it then released, which left it less dense, with wider voids. r²SCAN relaxed the cells to zero pressure, though a cube keeps a shear stress of about 1 GPa, and aged them: it put a vacancy (neutral, and +2) or a proton at each O, or a hydride beside each metal atom, relaxed, undid that and relaxed again, and kept any form that was over 0.04 eV lower with no O–O or metal–metal bond. A wider search can still find lower ones. A sputtered or ALD film isn't made so, and its structure may differ.", "known_errors": "Against PySCF's r²SCAN with all electrons in 11 small molecules, the gradients at In, Ga and Zn were on average 10 to 12% too small with the usual potentials, and 2 to 4% with semicore ones, which free the next s and p shells. With either they were about 4% too small at O, and 3% too large at H. In four cells of amorphous InGaZnO₄, semicore potentials raised In's by 10%, Ga's by 9% and Zn's by 4%. No value here is corrected for that. In five defects' cells with the usual potentials, a cutoff of 600 eV or four k-points moved an element's in r²SCAN by under 1% on average. No larger cell was tried, and no second code has repeated a film.", "lab_check": "Against seven measured couplings of Zn, Ga and O in crystalline oxides and hydroxides, r²SCAN's median miss was 20%, which misses our bar of 15%, LAK's 20% and HSE06's 18%. r²SCAN's were 20 to 26% too small at three Ga, 43% at the one Zn, and up to 17% too large at three O. With semicore potentials, which we tried afterwards, its median miss was 18%. We found none at In or H, or in a film.", "series": "Quadrupole couplings: oxygen vacancies in amorphous InGaZnO₄ of low density (4.75 g/cm³)", "cell": {"name": "cell 6, site 152", "atoms_with_no_defect": "In24 Ga24 Zn24 O96", "side_Å": 13.84, "film's_density_g/cm³": 4.75}, "charge": "0", "metals_about_the_vacant_site_in_the_perfect_film": "InGa", "atoms_within_4_Å_of_the_defect_or_described_below,_by_their_numbers_in_this_cell,_xyz_in_Å": "the vacant site: 0.00 0.00 0.00; In 19: -0.72 -1.40 0.32; Ga 33: -0.72 1.01 -1.06; O 152: 1.80 0.20 2.28; O 100: 0.92 -2.61 0.99; O 157: 0.52 1.39 -2.57; O 155: -0.72 2.83 -0.68; O 97: -0.54 -2.76 -1.37; In 10: 2.56 -1.40 1.27; O 89: -2.38 1.06 -1.92; O 137: 2.03 -1.20 -2.48; O 126: -1.74 -2.16 2.10; Zn 62: 2.06 2.03 2.21; Ga 43: 1.28 0.08 -3.59; Zn 60: 0.61 -2.52 -2.86", "about_this_form": ["The perfect film here is a lower form of the cell, to which the search for this defect led."], "nuclei": [{"nucleus": "¹⁷O of atom 152", "is": "the most changed O within 4 Å", "neighbours_(and_how_many_O_each_metal_has)": "Zn at 1.85 Å (3 O), Zn at 1.93 Å (4 O), In at 2.04 Å (4 O)", "from_the_defect_Å": 2.91, "in_the_perfect_film": "Zn at 1.84 Å (3 O), Zn at 1.91 Å (4 O), In at 2.02 Å (4 O)", "moved_from_there_Å": 0.19, "in_the_perfect_film_in_r²SCAN": {"C_Q_MHz": 5.99, "η": 0.25}, "C_Q_MHz": {"r²SCAN": 5.26, "LAK": 4.79, "HSE06": 5.44}, "η": {"r²SCAN": 0.32, "LAK": 0.27, "HSE06": 0.35}}, {"nucleus": "¹¹⁵In of atom 19", "is": "a metal with a share of the trapped electrons", "neighbours": "O at 2.15, 2.18 and 2.19 Å; nearest metal Ga at 2.77 Å", "from_the_defect_Å": 1.6, "in_the_perfect_film": "O at 2.01, 2.11, 2.12, 2.13 and 2.37 Å; nearest metal Ga at 3.00 Å", "moved_from_there_Å": 0.42, "s_electrons_gained_in_r²SCAN": 0.11, "in_the_perfect_film_in_r²SCAN": {"C_Q_MHz": -206, "η": 0.6}, "C_Q_MHz": {"r²SCAN": -313, "LAK": -316, "HSE06": -333}, "η": {"r²SCAN": 0.67, "LAK": 0.66, "HSE06": 0.66}}, {"nucleus": "⁷¹Ga of atom 33", "is": "a metal with a share of the trapped electrons", "neighbours": "O at 1.86, 1.87 and 2.00 Å; nearest metal In at 2.77 Å", "from_the_defect_Å": 1.63, "in_the_perfect_film": "O at 1.78, 1.85, 1.87 and 1.93 Å; nearest metal In at 3.01 Å", "moved_from_there_Å": 0.26, "s_electrons_gained_in_r²SCAN": 0.07, "in_the_perfect_film_in_r²SCAN": {"C_Q_MHz": -23.1, "η": 0.32}, "C_Q_MHz": {"r²SCAN": 17.6, "LAK": -18.3, "HSE06": 18.2}, "η": {"r²SCAN": 0.95, "LAK": 1.0, "HSE06": 0.98}}], "other_atoms_within_4_Å": {"columns": "the atom (and its neighbours), its distance from the defect in Å, C_Q in MHz in the perfect film in r²SCAN, the same here in r²SCAN, LAK and HSE06, and η here in r²SCAN", "rows": ["O 100 (In2Zn, was In2GaZn) 2.94 -2.94 3.98 3.61 4.22 0.73", "O 157 (InGa2) 2.97 6.05 6.30 5.78 6.51 0.47", "O 155 (In2Ga) 3.00 -3.86 -4.34 -3.97 -4.57 0.86", "O 97 (InGaZn) 3.13 4.41 3.78 3.54 3.99 0.14", "In 10 (4 O) 3.19 272 -198 -195 -210 0.94", "O 89 (InGa2) 3.24 5.46 5.32 4.83 5.55 0.20", "O 137 (InGaZn) 3.42 4.67 4.42 4.08 4.63 0.83", "O 126 (InGa2) 3.48 5.23 5.58 5.15 5.79 0.33", "Zn 62 (3 O) 3.64 49.8 51.0 51.5 52.1 0.49", "Ga 43 (4 O) 3.81 -19.1 19.9 20.0 20.7 0.82", "Zn 60 (4 O) 3.86 21.0 22.5 23.0 22.8 0.09"]}, "run_times": ["r²SCAN ground state, with core levels and field gradients, in VASP, 2 runs (167 to 168 atoms): 655 to 736 s each on 16 vCPUs (AMD EPYC).", "LAK ground state, with core levels and field gradients, in VASP (167 atoms): 1,208 s on 16 vCPUs (Intel Xeon).", "HSE06 ground state, with core levels and field gradients, in VASP (167 atoms): 4,452 s on 16 vCPUs (Intel Xeon)."]}